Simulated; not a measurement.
{"formula": "Ce2CuBr8", "space_group": "P1", "property": "band gap", "method": {"name": "HSE06, without phonons or spin–orbit coupling", "program": "dft", "known_error": "In our tests on 44 magnetic insulators of 3d metals, HSE06 missed the measured gap, mostly an edge of absorption, by 0.7 eV on average, and was usually too wide."}, "notes": ["The least direct gap is taken within one spin.", "HSE06's band edges were sought on its k-mesh, at points where the ground state's bands lie at or near their edges, and where its own levels pointed to a narrower gap. So a place that symmetry doesn't fix is usually taken from those bands, and is only rough.", "Coordinates of k are in the reciprocal axes of the conventional cell.", "The remaining notes are on the crystal's structure and ground state.", "The crystal's structure is within 0.1 Å of space group P-1.", "r²SCAN leaves the 4f electron of trivalent Ce at the Fermi level, which can make an insulator a metal. A partly filled 4f shell has several states in r²SCAN, and a calculation can end in one that is up to 0.1 eV per atom above the lowest. r²SCAN binds monovalent Cu in halides too weakly against divalent Cu and the metal, by 0.3 to 0.5 eV for each Cu atom in our tests against measurement. So it makes the real CuCl, CuBr and CuI unstable, and halides with less Cu too stable.", "Without a U, r²SCAN+rVV10 can turn an insulating oxide or halide with moments into a metal.", "r²SCAN+rVV10 can give a metal moments that are too large, or that the real one lacks, and can choose the wrong order."], "caution": "The crystal's structure or ground state is in some doubt; see the notes after the results.", "values": {"band_gap_eV": 2.0, "gap_type": "between opposite spins", "valence_top_at": "near k = (0.14, −0.5, 0.14)", "conduction_bottom_at": "zone-boundary point k = (0.5, −0.5, 0)", "least_direct_gap_eV": 2.07, "least_direct_gap_at": "Γ"}, "structure": {"cell": {"a": 4.124, "b": 7.695, "c": 10.751, "alpha": 95.5, "beta": 100.53, "gamma": 95.88}, "sites": [["Ce", "1a", 0, 0, 0], ["Ce", "1a", 0.259, 0.6535, 0.6085], ["Cu", "1a", 0.6227, 0.3284, 0.3037], ["Br", "1a", 0.0865, 0.5564, 0.3217], ["Br", "1a", 0.1667, 0.0969, 0.286], ["Br", "1a", 0.4085, 0.0212, 0.7892], ["Br", "1a", 0.508, 0.7834, 0.0931], ["Br", "1a", 0.5635, 0.2969, 0.0645], ["Br", "1a", 0.6873, 0.3575, 0.5431], ["Br", "1a", 0.7506, 0.8699, 0.515], ["Br", "1a", 0.8535, 0.6318, 0.8188]], "relaxed_in": "r²SCAN+rVV10", "starting_structure": "a calculated one from the Alexandria database"}, "ground_state": {"method": "r²SCAN+rVV10", "program": "dft", "energy_above_hull_meV_per_atom": 39, "band_gap_eV": 0.0, "magnetic_order": "ferrimagnetic"}, "notes_on_the_results": {"notes": ["The valence top is in the majority spin, and the conduction bottom in the other.", "The structure was relaxed as a metal's, since r²SCAN+rVV10 leaves it no gap.", "The remaining notes are on the crystal's structure and ground state.", "The crystal's relaxation began in space group C2/m with 11 atoms in the primitive cell, and didn't keep that symmetry.", "Against the structure on which the magnetic orders were first compared, the lowest one's relaxation strains the crystal by up to 7.5% and shifts atoms by up to 0.40 Å.", "The ground state's Fermi level lies about 0.1 eV below a gap of about 0.8 eV, with 1 hole between them for every 11 atoms."]}, "run_times": {"this_property": ["HSE06 single point with band energies, with its SCF unconverged, 2 runs (11 atoms, 56 k-points, bands at 7 k-points, spin-polarised): 71 s to 2.7 min each on 32 vCPUs (Intel Xeon).", "PBEsol+U single point, with its SCF unconverged (11 atoms, 8 k-points, spin-polarised): 80 s on 4 vCPUs (Intel Xeon).", "PBEsol+U single point, 2 runs (11 atoms, 8 k-points, spin-polarised): 29 s to 4.2 min each on 4 vCPUs (Intel Xeon).", "PBEsol+U search for the lowest filling of the orbitals (11 atoms, 8 k-points, spin-polarised, light settings): 2.1 min on 4 vCPUs (Intel Xeon).", "HSE06 single point with band energies (11 atoms, 56 k-points, bands at 7 k-points, spin-polarised): 10 min on 32 vCPUs (AMD EPYC).", "Together these used 8.0 vCPU-hours."]}}